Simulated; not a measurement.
{"material": "amorphous Si₀.₈La₀.₂O₁.₃₈N₀.₃₅ on GaN", "family": "amorphous insulators on GaN and silicon carbide", "design": {"channel": "GaN", "host": "Si", "guest": "La", "share": 0.2, "nitrogen": 0.2}, "what": "one cell of amorphous Si₀.₈La₀.₂O₁.₃₈N₀.₃₅", "formula": "La8N14O55Si32", "method": "Quenched from the melt with the learned potential PET-MAD, which also gave the vibrations, and relaxed with its cell in r²SCAN (our DFT code). The gap with vibrations is from one snapshot, so its difference from the gap at rest is noisy. A gap is at Γ. It passes over one filled level for every 20 anions, and up to as many empty ones that are spread over fewer than ten atoms. The optical permittivity is from r²SCAN in VASP.", "check_against_measurements": {"summary": "Barriers for holes were compared with 18 photoemission values from three groups, mostly of simple oxides on GaN. A change of insulator within one group's values was 0.63 eV off, against 1.03 eV for predicting no change, but among the metal oxides alone it was hardly better than predicting no change. Barriers for electrons failed the same check (1.6 eV off, no better than no change), and oxynitrides, the interface's own dipole and the other properties are unchecked.", "properties": {"barrier for holes": {"bar": "missed, with an error in a change of 0.63 eV, where 0.5 was allowed and predicting no change gives 1.03", "least_change_taken_as_resolved": "0.65 eV"}}, "failed": {"barrier for electrons": "an error in a change of 1.63 eV, against a bar of 0.50 and 1.60 for predicting no change"}}, "known_limit": "Against 12 measured cases on GaN and SiC, ten of this method's conduction edges were within about 0.8 eV, as often high as low. MgO's was about 3 eV too low, and that of an oxide of Al and Ti 1.5 eV too high. So a change in the barrier for electrons between insulators was no better than predicting none.", "caveats": ["By our own rule, a cell is partly crystallised if its cations' strongest Bragg peak is over half a perfect crystal's. Glassy ones have 0.15 to 0.4 of it, and some lie between.", "The hybrid's gaps of these glasses can miss those of real films by about 2 eV either way. Silica's is 9.9 eV against a measured 8.9 (Afanas'ev and Stesmans, 2000), and MgO's barriers on GaN are 2.3 eV for holes and 0.1 for electrons, against a measured 1.2 and 2.8 (Supardan and colleagues, 2019)."], "quench_ps": 13.8, "partly_crystallised": false, "density_g_cm3": 3.272, "optical_permittivity_zz": 2.8, "gap_ev": {"r2scan": 4.005, "hse06": 4.492, "dielectric_dependent_pbe0": 6.137, "dielectric_dependent_pbe0_with_vibrations": 6.248}, "cations": {"La": {"anions_around": 6.75, "median_bond_angstrom": 2.561}, "Si": {"anions_around": 4.0, "median_bond_angstrom": 1.641}}, "largest_force_left_ev_angstrom": 0.053, "structure_from_learned_potential": {"lattice_angstrom": [[11.564, 0.0, 0.0], [0.0, 11.564, 0.0], [0.0, 0.0, 11.564]], "sites_fractional": [["La", 0.5842, 0.8292, 0.9033], ["O", 0.8876, 0.4808, 0.3785], ["O", 0.9515, 0.7709, 0.4938], ["Si", 0.3624, 0.6409, 0.9226], ["Si", 0.8702, 0.2202, 0.0911], ["O", 0.2031, 0.1, 0.1412], ["N", 0.6039, 0.894, 0.3717], ["Si", 0.4754, 0.9466, 0.1156], ["Si", 0.0244, 0.7158, 0.1567], ["O", 0.7792, 0.7387, 0.6357], ["O", 0.0895, 0.4714, 0.7531], ["O", 0.9431, 0.5839, 0.6311], ["N", 0.3304, 0.8978, 0.0939], ["Si", 0.2418, 0.3828, 0.3172], ["N", 0.2526, 0.28, 0.4289], ["Si", 0.4857, 0.9901, 0.3641], ["O", 0.2698, 0.5517, 0.8684], ["Si", 0.9942, 0.4514, 0.651], ["O", 0.5706, 0.0924, 0.4307], ["O", 0.471, 0.3952, 0.8239], ["N", 0.3991, 0.898, 0.447], ["O", 0.8861, 0.3686, 0.6963], ["N", 0.4285, 0.0256, 0.2364], ["Si", 0.057, 0.7291, 0.4131], ["Si", 0.0109, 0.0892, 0.8906], ["O", 0.4751, 0.676, 0.4421], ["Si", 0.5189, 0.8066, 0.4674], ["O", 0.9198, 0.7781, 0.0926], ["N", 0.3019, 0.3523, 0.1881], ["O", 0.6571, 0.3315, 0.7225], ["N", 0.0999, 0.3973, 0.2921], ["Si", 0.2811, 0.0042, 0.193], ["Si", 0.5327, 0.4588, 0.9317], ["Si", 0.919, 0.7209, 0.6224], ["Si", 0.4425, 0.1219, 0.9368], ["La", 0.0336, 0.0044, 0.5846], ["La", 0.8964, 0.8124, 0.8982], ["O", 0.7006, 0.5525, 0.1201], ["O", 0.0163, 0.7694, 0.287], ["O", 0.339, 0.6583, 0.0603], ["O", 0.5774, 0.8186, 0.5948], ["La", 0.1361, 0.2753, 0.0922], ["O", 0.0409, 0.959, 0.9326], ["O", 0.0846, 0.6822, 0.875], ["Si", 0.4051, 0.6151, 0.3304], ["La", 0.4639, 0.3037, 0.4189], ["O", 0.7414, 0.3543, 0.5195], ["O", 0.9366, 0.1475, 0.1965], ["O", 0.4949, 0.4085, 0.0539], ["La", 0.7593, 0.8484, 0.1969], ["Si", 0.127, 0.5507, 0.866], ["O", 0.5011, 0.179, 0.8212], ["Si", 0.7712, 0.3044, 0.6479], ["O", 0.4939, 0.5934, 0.918], ["N", 0.0461, 0.3928, 0.525], ["Si", 0.1085, 0.2579, 0.4814], ["O", 0.336, 0.4974, 0.37], ["O", 0.1493, 0.7603, 0.111], ["O", 0.4514, 0.2753, 0.6267], ["O", 0.7108, 0.6848, 0.2977], ["Si", 0.9652, 0.482, 0.0552], ["Si", 0.5247, 0.2947, 0.7425], ["O", 0.0035, 0.5784, 0.1533], ["O", 0.9229, 0.0606, 0.7768], ["N", 0.0047, 0.1598, 0.4263], ["O", 0.22, 0.9427, 0.3043], ["O", 0.7367, 0.1701, 0.0889], ["Si", 0.7403, 0.5648, 0.9869], ["Si", 0.6903, 0.006, 0.4255], ["N", 0.9184, 0.3549, 0.0968], ["O", 0.6687, 0.4554, 0.3327], ["O", 0.3912, 0.2182, 0.0249], ["O", 0.7194, 0.1296, 0.875], ["O", 0.5083, 0.5803, 0.2435], ["Si", 0.8978, 0.1602, 0.3311], ["O", 0.511, 0.2665, 0.235], ["Si", 0.2791, 0.84, 0.379], ["La", 0.2118, 0.8829, 0.8593], ["O", 0.8779, 0.5512, 0.9678], ["Si", 0.4284, 0.3104, 0.1325], ["N", 0.5395, 0.0366, 0.0098], ["Si", 0.028, 0.4658, 0.3954], ["O", 0.7577, 0.951, 0.5345], ["O", 0.3761, 0.7645, 0.8599], ["N", 0.7515, 0.9332, 0.0087], ["O", 0.0817, 0.5953, 0.4181], ["Si", 0.6503, 0.5717, 0.2498], ["O", 0.1936, 0.9838, 0.6897], ["O", 0.6715, 0.4645, 0.9181], ["Si", 0.7777, 0.0695, 0.764], ["O", 0.1714, 0.7997, 0.4614], ["O", 0.1235, 0.1663, 0.8662], ["O", 0.9811, 0.8144, 0.7041], ["N", 0.7177, 0.9345, 0.7549], ["Si", 0.2871, 0.7599, 0.1386], ["O", 0.3428, 0.0431, 0.8799], ["N", 0.3179, 0.7295, 0.2831], ["La", 0.2708, 0.1687, 0.724], ["O", 0.5584, 0.8364, 0.12], ["O", 0.1224, 0.1873, 0.6054], ["Si", 0.7085, 0.8603, 0.6329], ["O", 0.7185, 0.693, 0.9351], ["O", 0.7958, 0.0486, 0.3439], ["O", 0.8076, 0.2693, 0.3289], ["Si", 0.6952, 0.065, 0.0008], ["O", 0.0865, 0.4683, 0.9773], ["O", 0.7759, 0.1617, 0.6531], ["Si", 0.7814, 0.3918, 0.3884], ["O", 0.9341, 0.16, 0.9804]]}, "structure_after_r2scan": {"lattice_angstrom": [[11.633, -0.435, 0.04], [-0.435, 11.387, -0.047], [0.04, -0.047, 11.842]], "sites_fractional": [["La", 0.5871, 0.8203, 0.905], ["O", 0.8911, 0.4782, 0.388], ["O", 0.9647, 0.7774, 0.4997], ["Si", 0.3568, 0.6454, 0.9221], ["Si", 0.8684, 0.2136, 0.095], ["O", 0.2153, 0.1018, 0.1488], ["N", 0.6116, 0.889, 0.3676], ["Si", 0.4789, 0.9468, 0.1133], ["Si", 0.0224, 0.7199, 0.1633], ["O", 0.7784, 0.7344, 0.6234], ["O", 0.0817, 0.4758, 0.7524], ["O", 0.9437, 0.5843, 0.6265], ["N", 0.3334, 0.8999, 0.0948], ["Si", 0.2387, 0.3848, 0.31], ["N", 0.2509, 0.2854, 0.4211], ["Si", 0.5015, 0.989, 0.3576], ["O", 0.2615, 0.553, 0.8669], ["Si", 0.9941, 0.4535, 0.6462], ["O", 0.5914, 0.0916, 0.4258], ["O", 0.4635, 0.3932, 0.8173], ["N", 0.4098, 0.8992, 0.4429], ["O", 0.8832, 0.367, 0.6893], ["N", 0.4445, 0.0273, 0.2347], ["Si", 0.0623, 0.7326, 0.4148], ["Si", 0.0061, 0.094, 0.8909], ["O", 0.4727, 0.6737, 0.4378], ["Si", 0.5215, 0.807, 0.4639], ["O", 0.9282, 0.7882, 0.098], ["N", 0.2894, 0.3557, 0.1787], ["O", 0.6557, 0.3364, 0.7199], ["N", 0.0973, 0.3984, 0.2939], ["Si", 0.2926, 0.0071, 0.1938], ["Si", 0.5188, 0.4645, 0.9252], ["Si", 0.9179, 0.7209, 0.6206], ["Si", 0.4447, 0.121, 0.9388], ["La", 0.0302, 0.0074, 0.5868], ["La", 0.8952, 0.802, 0.9037], ["O", 0.6996, 0.5182, 0.1282], ["O", 0.0203, 0.77, 0.2925], ["O", 0.3377, 0.6587, 0.0575], ["O", 0.5797, 0.8145, 0.5881], ["La", 0.1258, 0.2673, 0.0967], ["O", 0.0374, 0.962, 0.9218], ["O", 0.0845, 0.6858, 0.8738], ["Si", 0.4098, 0.6169, 0.3223], ["La", 0.4566, 0.3095, 0.4221], ["O", 0.7356, 0.3432, 0.5185], ["O", 0.9395, 0.1518, 0.1992], ["O", 0.4727, 0.4251, 0.0465], ["La", 0.7569, 0.8501, 0.1872], ["Si", 0.1199, 0.5525, 0.8655], ["O", 0.5048, 0.1804, 0.825], ["Si", 0.7645, 0.3011, 0.6455], ["O", 0.4856, 0.5999, 0.9056], ["N", 0.0514, 0.3956, 0.5259], ["Si", 0.1125, 0.2616, 0.4829], ["O", 0.335, 0.4973, 0.3604], ["O", 0.1512, 0.7546, 0.1165], ["O", 0.4484, 0.2668, 0.6296], ["O", 0.7265, 0.6793, 0.2843], ["Si", 0.9586, 0.4828, 0.0549], ["Si", 0.5233, 0.2934, 0.7416], ["O", 0.9923, 0.5799, 0.1545], ["O", 0.9214, 0.0735, 0.7768], ["N", 0.0062, 0.159, 0.4294], ["O", 0.2332, 0.9407, 0.3028], ["O", 0.7345, 0.1586, 0.0927], ["Si", 0.7338, 0.5555, 0.001], ["Si", 0.7017, 0.0014, 0.4241], ["N", 0.9131, 0.3521, 0.0962], ["O", 0.6714, 0.4494, 0.3413], ["O", 0.4048, 0.2141, 0.032], ["O", 0.7221, 0.1288, 0.8737], ["O", 0.5165, 0.5768, 0.2465], ["Si", 0.9038, 0.161, 0.3328], ["O", 0.4961, 0.2923, 0.2376], ["Si", 0.2895, 0.8392, 0.3743], ["La", 0.2062, 0.8807, 0.8551], ["O", 0.8697, 0.5485, 0.972], ["Si", 0.4182, 0.3202, 0.131], ["N", 0.5397, 0.0316, 0.0013], ["Si", 0.0307, 0.4646, 0.3979], ["O", 0.7654, 0.9512, 0.5329], ["O", 0.3731, 0.7731, 0.8651], ["N", 0.7504, 0.931, 0.999], ["O", 0.0852, 0.5988, 0.4191], ["Si", 0.6559, 0.5596, 0.2519], ["O", 0.1846, 0.9931, 0.6974], ["O", 0.6572, 0.4681, 0.9178], ["Si", 0.7771, 0.0679, 0.7644], ["O", 0.1828, 0.8014, 0.4592], ["O", 0.118, 0.1841, 0.8758], ["O", 0.9736, 0.8145, 0.7103], ["N", 0.7204, 0.9258, 0.7517], ["Si", 0.2887, 0.7587, 0.138], ["O", 0.3335, 0.0496, 0.8847], ["N", 0.3259, 0.7289, 0.2773], ["La", 0.2651, 0.1801, 0.7377], ["O", 0.5568, 0.8379, 0.1211], ["O", 0.1309, 0.194, 0.604], ["Si", 0.7117, 0.8558, 0.6282], ["O", 0.7135, 0.6907, 0.9718], ["O", 0.8069, 0.0401, 0.3399], ["O", 0.8119, 0.2638, 0.3334], ["Si", 0.6944, 0.0611, 0.9944], ["O", 0.0766, 0.474, 0.9762], ["O", 0.7656, 0.1576, 0.6562], ["Si", 0.7809, 0.3852, 0.3926], ["O", 0.9318, 0.1483, 0.9901]]}, "run_times": ["r²SCAN and HSE06 on the channel's crystal in our DFT code (4 atoms): 11 s on 16 vCPUs (Intel Xeon).", "melt, quench and vibrations of the glass with PET-MAD, 6 runs (109 atoms): 843 to 1,256 s each on 4 vCPUs (Intel Xeon).", "r²SCAN relaxation of the glass in our DFT code, 6 runs (109 atoms): 175 to 300 s each on 16 vCPUs (AMD EPYC, Intel Xeon).", "levels of the glass in our DFT code, once with HSE06 and twice with dielectric-dependent PBE0, 6 runs (109 atoms): 195 to 388 s each on 16 vCPUs (AMD EPYC, Intel Xeon).", "melt and quench of the insulator on the channel with PET-MAD, 10 runs (299 atoms): 938 to 2,266 s each on 16 vCPUs (AMD EPYC, Intel Xeon).", "r²SCAN relaxation of the stack in our DFT code, 10 runs (389 atoms): 418 to 1,107 s each on 16 vCPUs (AMD EPYC, Intel Xeon)."]}